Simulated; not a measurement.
{"formula": "Ca2Ag2Zn3", "space_group": "C2/m", "property": "plasma frequency and Fermi velocity", "method": {"name": "r²SCAN", "program": "The DFT code and BoltzTraP2 26.3.1", "known_error": "In our tests on 28 metals, its plasma frequencies missed the measured ones by 13% in the median and were mostly too high, most of all in the magnets Fe and FeSn, at 1.7 and 2.6 times the measured."}, "notes": ["BoltzTraP2 interpolated the bands from 3033 irreducible k-points. The sums over the Fermi surface are at 300 K, without spin–orbit coupling. The plasma frequency is Drude's, unscreened. All electrons are taken to have one mean free path λ, which isn't calculated. Correlations that make electrons heavier are left out."], "values": {"plasma_frequency_eV": 5.2, "rms_fermi_velocity_1e5_m_per_s": 6.8, "resistivity_times_mean_free_path_1e-16_ohm_m2": 13.4, "lowest_plasma_frequency_eV": 4.15, "highest_plasma_frequency_eV": 6.01, "resistivity_times_mean_free_path_along_best_axis_1e-16_ohm_m2": 10.6, "resistivity_times_mean_free_path_along_worst_axis_1e-16_ohm_m2": 19.3}, "structure": {"cell": {"a": 10.219, "b": 4.566, "c": 6.701, "beta": 112.92}, "sites": [["Ca", "4i", 0.3449, 0, 0.2413], ["Ag", "4i", 0.3669, 0, 0.7758], ["Zn", "2a", 0, 0, 0], ["Zn", "4i", 0.1, 0, 0.4199]], "relaxed_in": "r²SCAN", "starting_structure": "a calculated one from the Alexandria database"}, "ground_state": {"method": "r²SCAN", "program": "dft", "energy_above_hull_meV_per_atom": 31, "magnetic_order": "none"}, "notes_on_the_results": {"notes": ["The plasma frequency is 6.01 eV at 3° from the normal to the ab plane, 5.28 along b and 4.15 at 3° from a, with a root mean square of 5.20. On their own k-mesh, these sums have 0.46 states per eV and atom at the Fermi level.", "The resistivity times λ is 10.6 × 10⁻¹⁶ Ω m² at 2° from the normal to the ab plane, 12.8 along b and 19.3 at 2° from a, with a harmonic mean of 13.4."]}, "run_times": {"this_property": ["r²SCAN single point with band energies, 8 runs (7 atoms, 300 k-points): from 11 s (bands at 138 k-points) to 25 s (bands at 1,516 k-points) on 16 vCPUs (AMD EPYC), summing to 2.2 min.", "BoltzTraP2, band interpolation and Boltzmann transport, 4 runs (7 atoms, 5 bands): from 6 s (138 irreducible k-points) to 69 s (3,033 irreducible k-points) on 4 vCPUs (AMD EPYC), summing to 96 s.", "Together these used 41 vCPU-minutes."]}}